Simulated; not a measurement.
{"molecule": "HfCl(NH2)2", "what": "How diamidochlorohafnium ionises, takes up an electron and breaks into ions, in the gas", "formula": "H4ClHfN2", "ligands": {"NH2": "amido"}, "about": "Each species is calculated as one molecule in vacuum, in its lowest form found. Molecules are chosen to fill series, and some have never been made.", "series": ["The ions of MCl(NH2)2, in the gas", "The ions of Hf(NH2)2X, in the gas", "The ions of HfClX2, in the gas", "The ions of HfClₙ(NH2)2, in the gas", "The ions of HfCl₃₋ₙ(NH2)ₙ, in the gas", "The ions of HfCl(NH2)ₙ, in the gas", "Ions by the loss of Cl from MCl(NH2)2, in the gas", "Ions by the loss of X from Hf(NH2)2X, in the gas", "Ions by the loss of Cl from HfClX2, in the gas", "Ions by the loss of Cl from HfCl₃₋ₙ(NH2)ₙ, in the gas", "Ions by the loss of Cl from HfCl(NH2)ₙ, in the gas", "Ions by the loss of NH2 from MCl(NH2)2, in the gas", "Ions by the loss of NH2 from Hf(NH2)2X, in the gas", "Ions by the loss of X from HfClX2, in the gas", "Ions by the loss of NH2 from HfClₙ(NH2)2, in the gas", "Ions by the loss of NH2 from HfCl₃₋ₙ(NH2)ₙ, in the gas", "Ions by the loss of NH2 from HfCl(NH2)ₙ, in the gas"], "method": {"program": "PySCF 2.15.1, with density fitting. Our own code converges most of its orbitals, by direct minimisation, moves the atoms, and does some of its sums in a faster order.", "structures": "Relaxed in ωB97X-D3(BJ) and def2-TZVP (def2-SVP on C and H past 12 atoms), with core potentials beyond Kr, and with diffuse s and p functions for an anion. Differences of its forces gave the harmonic vibrations. Hirshfeld's charges and spins rest on spherical, spin-restricted Hartree–Fock atoms in their ground configurations, with fractional fillings.", "search": "A neutral's shapes, conformers and spins were searched with the learned potential OrbMol-v2, and then with DFT. Each ion was relaxed in its likely spins, first in def2-SVP, from the neutral's structure, from forms that the potential proposed and, with up to 8 atoms, from stretched and bent ones. It's the lowest form that any start reached, even if its bonds changed. Other isomers weren't searched for, and may lie lower.", "energies": "Differences of single points on those structures, with all electrons and scalar relativity (X2C), in x2c-TZVPPall with diffuse s, p and d functions (on H, x2c-TZVPall with a diffuse s). Each electronic state is the lowest found in ωB97X-D3(BJ), and the other methods start from it. Open shells are unrestricted, and so is a singlet where that was found to lower it. The main method is ωB97M-V, whose VV10 term is added after convergence, and B2GP-PLYP is a double hybrid. Each species has the spin that is lowest in ωB97M-V, unless all three other functionals put another lower. PBE0, and r²SCAN more so, tend to spread a hole or an extra electron too widely, which makes such ions too stable. An anion counts only if it holds its electron, in ωB97M-V and at its own structure, since the energy of one that doesn't depends on the basis.", "CCSD(T)": "On BHandHLYP's determinant of the same state, in x2c-QZVPPall with diffuse s to f functions (on H, x2c-TZVPPall with diffuse s and p). The empty orbitals are cut to the natural ones with fillings over about 10⁻⁴, and MP2 adds the rest. The valence is correlated, with the outer core of groups 1 to 12 and the filled d shell of groups 13 and 14. It isn't extrapolated to a complete basis.", "shared_terms": "Every method's value includes the same spin–orbit shift, from two-component X2C with Boettger's screening, in a split-valence basis, with 30% exact and 70% non-collinear Slater exchange, whose spin part is scaled where a transition metal's spin would otherwise change. In tests that scaling itself lowered a state by up to 0.14 eV (2% of an ionisation energy), and which states had it isn't recorded. The shift can also miss much of a degenerate level's lowering, which matters most in small radicals of heavy metals. Adiabatic values and thresholds are for 0 K, with the same unscaled zero-point energies. Vertical ones have none. An affinity is positive where the anion lies below the neutral.", "neutrals_whose_search_was_refined_in_PBE0-D3(BJ)_in_dft": ["HfCl(NH2)2", "NH2"]}, "checks_against_measurements": ["On 24 measured vertical ionisation energies of transition metals' compounds (d⁰ and d¹⁰ halides and oxides, metallocenes and two carbonyls), ωB97M-V is off by a mean of 0.22 eV (2.3%), which passes the limit of 5% that was set beforehand, as do its trends. It had no case like this one, so this counts as unchecked.", "On 23 measured adiabatic ionisation energies of transition metals' compounds (small oxides, carbonyls, Cp compounds and three monofluorides), ωB97M-V is off by a mean of 0.22 eV (2.9%), which passes the limit of 5% that was set beforehand, as do its trends. It had no case like this one, so this counts as unchecked.", "On 36 measured adiabatic electron affinities of transition metals' compounds (mostly oxides and carbonyls, with only two halides), ωB97M-V is off by a mean of 0.20 eV (9.8%), which passes the limit of 12% that was set beforehand, as do its trends. It had no case like this one, so this counts as unchecked.", "On 14 measured vertical detachment energies (two thirds of them of metal halides' closed-shell anions), ωB97M-V is off by a mean of 0.13 eV (2.7%), but that is too few to judge. It gave no value for 1 more. Its mean signed error is -2.0%, and its largest is 0.22 eV. Its differences between related molecules are 17% off, and 5 of the 5 that are clearly not zero have the right sign. The other methods' mean errors are PBE0-D3(BJ) 11.1% on 14, r²SCAN-D4 15.0% on 14, B2GP-PLYP-D3(BJ) 5.4% on 14, CCSD(T) 1.2% on 14.", "On 16 measured thresholds of dissociative ionisation (of halomethanes, three hydrides and three carbonyls), ωB97M-V is off by a mean of 0.25 eV (2.1%), which passes the limit of 3% that was set beforehand, as do its trends. It had no case like this one, so this counts as unchecked.", "Vertical affinities and the other thresholds have no check of their own."], "check_of_the_search": "120 of these molecules, of up to 25 atoms, were drawn at random and calculated again from other starts, with twice the search. Of 63 main-group ones, 59 kept their ionisation energies and adiabatic affinity within 0.05 eV (about 0.5% of an ionisation energy), and in 1 a value changed by over 0.2 eV or only one search found the ion. Of 57 with a transition metal, 54 kept their ionisation energies and adiabatic affinity within 0.05 eV (about 0.5% of an ionisation energy), and in none a value changed by over 0.2 eV or only one search found the ion.", "check_in_a_second_code": "Psi4 1.11 repeated ωB97M-V's single points for 56 small molecules drawn at random, from its own first guess and with no search for the electronic state. Of 99 adiabatic ionisation energies and affinities, 88 agree within 0.02 eV (about 0.2% of an ionisation energy, or 1% of an affinity), and 9 differ by over 0.1 eV. In 8 of those Psi4's total energies are the higher, as they would be if it stopped in a higher state. The median difference is 0.3 meV. ", "ionisation": {"vertical_ionisation_energy": {"eV": {"ωB97M-V": 6.6, "PBE0-D3(BJ)": 6.64, "r²SCAN-D4": 6.7, "B2GP-PLYP-D3(BJ)": 6.58, "CCSD(T)": 6.61}, "agreement": "They agree on its sign, and span 0.12 eV (2% of ωB97M-V's).", "of_which_eV": {"spin–orbit": 0.01}}, "adiabatic_ionisation_energy": {"eV": {"ωB97M-V": 6.42, "PBE0-D3(BJ)": 6.43, "r²SCAN-D4": 6.47, "B2GP-PLYP-D3(BJ)": 6.42, "CCSD(T)": 6.48}, "agreement": "They agree on its sign, and span 0.06 eV (1% of ωB97M-V's).", "of_which_eV": {"zero-point": 0.06, "spin–orbit": -0.02}}, "the_ion's_relaxation_from_the_neutral's_structure_in_ωB97M-V_eV": -0.21, "the_orbital_that_is_emptied_in_ωB97M-V": {"percent_on": {"Hf 5d": 58, "Hf 6s": 35, "beyond the free atoms' filled and partly filled shells": 6}, "rms_radius_Å": 1.7, "without_that_electron_it_is_a": "singlet"}}, "attachment": {"vertical_electron_affinity": {"eV": {"ωB97M-V": 0.39, "PBE0-D3(BJ)": 0.36, "r²SCAN-D4": 0.27, "B2GP-PLYP-D3(BJ)": 0.5, "CCSD(T)": 0.59}, "agreement": "They agree on its sign, and span 0.32 eV (82% of ωB97M-V's).", "of_which_eV": {"spin–orbit": 0.0}}, "adiabatic_electron_affinity": {"eV": {"ωB97M-V": 0.55, "PBE0-D3(BJ)": 0.47, "r²SCAN-D4": 0.39, "B2GP-PLYP-D3(BJ)": 0.64, "CCSD(T)": 0.75}, "agreement": "They agree on its sign, and span 0.36 eV (65% of ωB97M-V's).", "of_which_eV": {"zero-point": 0.06, "spin–orbit": 0.0}}, "anion's_vertical_detachment_energy": {"eV": {"ωB97M-V": 0.66, "PBE0-D3(BJ)": 0.6, "r²SCAN-D4": 0.53, "B2GP-PLYP-D3(BJ)": 0.73, "CCSD(T)": 0.84}, "agreement": "They agree on its sign, and span 0.31 eV (47% of ωB97M-V's).", "of_which_eV": {"spin–orbit": 0.01}}, "the_ion's_relaxation_from_the_neutral's_structure_in_ωB97M-V_eV": -0.1, "the_extra_electron's_orbital_in_the_relaxed_anion_in_ωB97M-V": {"percent_on": {"Hf 5d": 44, "Hf 6s": 43, "beyond the free atoms' filled and partly filled shells": 9}, "rms_radius_Å": 2.4, "without_that_electron_it_is_a": "doublet"}}, "breaking": {"a_threshold_is": "The least energy that an electron has to bring, for two parts at rest in their lowest forms. An ion can appear later than that, since no barrier or rate of breaking is calculated, and attachment happens only at the molecule's resonances, which aren't calculated either. A negative threshold means that the step gives out energy. To break a bond into neutrals or an ion pair, an electron usually has to excite the molecule first, which can take several eV more than the energy given. Only the breaks that are listed were calculated, and another, such as one within a ligand or the loss of H2 or HX, may need less.", "breaks": [{"parts": [{"species": "Hf(NH2)2", "name": "diamidohafnium", "spins": {"Hf(NH2)2": "singlet", "Hf(NH2)2⁺": "doublet", "Hf(NH2)2⁻": "doublet"}, "in_ωB97M-V_eV": {"adiabatic ionisation energy": 6.36, "adiabatic electron affinity": 0.05}}, {"species": "Cl", "name": "chlorine atom", "spins": {"Cl": "doublet", "Cl⁺": "triplet", "Cl⁻": "singlet"}, "in_ωB97M-V_eV": {"adiabatic ionisation energy": 12.99, "adiabatic electron affinity": 3.59}}], "thresholds": [{"bond dissociation energy at 0 K": "HfCl(NH2)2 → Hf(NH2)2 + Cl", "eV": {"ωB97M-V": 5.15, "PBE0-D3(BJ)": 5.33, "r²SCAN-D4": 5.71, "B2GP-PLYP-D3(BJ)": 5.21, "CCSD(T)": 5.06}, "agreement": "They agree on its sign, and span 0.65 eV (13% of ωB97M-V's).", "of_which_eV": {"zero-point": -0.04, "spin–orbit": -0.03}}, {"dissociative ionisation": "e⁻ + HfCl(NH2)2 → Hf(NH2)2⁺ + Cl + 2 e⁻", "eV": {"ωB97M-V": 11.51, "PBE0-D3(BJ)": 11.43, "r²SCAN-D4": 11.6, "B2GP-PLYP-D3(BJ)": 11.47, "CCSD(T)": 11.54}, "agreement": "They agree on its sign, and span 0.17 eV (1% of ωB97M-V's).", "of_which_eV": {"zero-point": -0.02, "spin–orbit": -0.05}, "dissociation_energy_of_HfCl(NH2)2⁺_into_these_in_ωB97M-V_eV": 5.1}, {"dissociative ionisation": "e⁻ + HfCl(NH2)2 → Hf(NH2)2 + Cl⁺ + 2 e⁻", "eV": {"ωB97M-V": 18.14, "PBE0-D3(BJ)": 18.3, "r²SCAN-D4": 18.74, "B2GP-PLYP-D3(BJ)": 18.1, "CCSD(T)": 17.96}, "agreement": "They agree on its sign, and span 0.78 eV (4% of ωB97M-V's).", "of_which_eV": {"zero-point": -0.04, "spin–orbit": 0.0}, "dissociation_energy_of_HfCl(NH2)2⁺_into_these_in_ωB97M-V_eV": 11.72}, {"dissociative attachment": "e⁻ + HfCl(NH2)2 → Hf(NH2)2⁻ + Cl", "eV": {"ωB97M-V": 5.11, "PBE0-D3(BJ)": 5.12, "r²SCAN-D4": 5.29, "B2GP-PLYP-D3(BJ)": 5.13, "CCSD(T)": 4.95}, "agreement": "They agree on its sign, and span 0.34 eV (7% of ωB97M-V's).", "of_which_eV": {"zero-point": -0.1, "spin–orbit": -0.11}, "dissociation_energy_of_HfCl(NH2)2⁻_into_these_in_ωB97M-V_eV": 5.66}, {"dissociative attachment": "e⁻ + HfCl(NH2)2 → Hf(NH2)2 + Cl⁻", "eV": {"ωB97M-V": 1.57, "PBE0-D3(BJ)": 1.81, "r²SCAN-D4": 2.14, "B2GP-PLYP-D3(BJ)": 1.7, "CCSD(T)": 1.54}, "agreement": "They agree on its sign, and span 0.60 eV (38% of ωB97M-V's).", "of_which_eV": {"zero-point": -0.04, "spin–orbit": 0.01}, "dissociation_energy_of_HfCl(NH2)2⁻_into_these_in_ωB97M-V_eV": 2.12}, {"ion pair": "e⁻ + HfCl(NH2)2 → Hf(NH2)2⁺ + Cl⁻ + e⁻", "eV": {"ωB97M-V": 7.93, "PBE0-D3(BJ)": 7.91, "r²SCAN-D4": 8.03, "B2GP-PLYP-D3(BJ)": 7.96, "CCSD(T)": 8.01}, "agreement": "They agree on its sign, and span 0.12 eV (2% of ωB97M-V's).", "of_which_eV": {"zero-point": -0.02, "spin–orbit": -0.01}}]}, {"parts": [{"species": "HfCl(NH2)", "name": "amidochlorohafnium", "spins": {"HfCl(NH2)": "singlet", "HfCl(NH2)⁺": "doublet", "HfCl(NH2)⁻": "doublet"}, "in_ωB97M-V_eV": {"adiabatic ionisation energy": 6.99, "adiabatic electron affinity": 0.65}}, {"species": "NH2", "name": "amino radical", "spins": {"NH2": "doublet", "NH2⁺": "triplet", "NH2⁻": "singlet"}, "in_ωB97M-V_eV": {"adiabatic ionisation energy": 11.11, "adiabatic electron affinity": 0.67}}], "thresholds": [{"bond dissociation energy at 0 K": "HfCl(NH2)2 → HfCl(NH2) + NH2", "eV": {"ωB97M-V": 4.36, "PBE0-D3(BJ)": 4.48, "r²SCAN-D4": 4.58, "B2GP-PLYP-D3(BJ)": 4.43, "CCSD(T)": 4.3}, "agreement": "They agree on its sign, and span 0.28 eV (6% of ωB97M-V's).", "of_which_eV": {"zero-point": -0.15, "spin–orbit": -0.02}}, {"dissociative ionisation": "e⁻ + HfCl(NH2)2 → HfCl(NH2)⁺ + NH2 + 2 e⁻", "eV": {"ωB97M-V": 11.36, "PBE0-D3(BJ)": 11.23, "r²SCAN-D4": 11.26, "B2GP-PLYP-D3(BJ)": 11.3, "CCSD(T)": 11.38}, "agreement": "They agree on its sign, and span 0.15 eV (1% of ωB97M-V's).", "of_which_eV": {"zero-point": -0.13, "spin–orbit": 0.01}, "dissociation_energy_of_HfCl(NH2)2⁺_into_these_in_ωB97M-V_eV": 4.94}, {"dissociative ionisation": "e⁻ + HfCl(NH2)2 → HfCl(NH2) + NH2⁺ + 2 e⁻", "eV": {"ωB97M-V": 15.47, "PBE0-D3(BJ)": 15.57, "r²SCAN-D4": 15.66, "B2GP-PLYP-D3(BJ)": 15.51, "CCSD(T)": 15.43}, "agreement": "They agree on its sign, and span 0.23 eV (1% of ωB97M-V's).", "of_which_eV": {"zero-point": -0.21, "spin–orbit": -0.02}, "dissociation_energy_of_HfCl(NH2)2⁺_into_these_in_ωB97M-V_eV": 9.05}, {"dissociative attachment": "e⁻ + HfCl(NH2)2 → HfCl(NH2)⁻ + NH2", "eV": {"ωB97M-V": 3.72, "PBE0-D3(BJ)": 3.78, "r²SCAN-D4": 3.87, "B2GP-PLYP-D3(BJ)": 3.74, "CCSD(T)": 3.63}, "agreement": "They agree on its sign, and span 0.24 eV (6% of ωB97M-V's).", "of_which_eV": {"zero-point": -0.19, "spin–orbit": -0.06}, "dissociation_energy_of_HfCl(NH2)2⁻_into_these_in_ωB97M-V_eV": 4.27}, {"dissociative attachment": "e⁻ + HfCl(NH2)2 → HfCl(NH2) + NH2⁻", "eV": {"ωB97M-V": 3.69, "PBE0-D3(BJ)": 3.94, "r²SCAN-D4": 4.04, "B2GP-PLYP-D3(BJ)": 3.79, "CCSD(T)": 3.58}, "agreement": "They agree on its sign, and span 0.46 eV (12% of ωB97M-V's).", "of_which_eV": {"zero-point": -0.16, "spin–orbit": -0.02}, "dissociation_energy_of_HfCl(NH2)2⁻_into_these_in_ωB97M-V_eV": 4.24}, {"ion pair": "e⁻ + HfCl(NH2)2 → HfCl(NH2)⁺ + NH2⁻ + e⁻", "eV": {"ωB97M-V": 10.69, "PBE0-D3(BJ)": 10.69, "r²SCAN-D4": 10.73, "B2GP-PLYP-D3(BJ)": 10.65, "CCSD(T)": 10.66}, "agreement": "They agree on its sign, and span 0.08 eV (1% of ωB97M-V's).", "of_which_eV": {"zero-point": -0.14, "spin–orbit": 0.01}}]}], "notes": ["In ωB97M-V the lowest dissociative ionisation here is e⁻ + HfCl(NH2)2 → HfCl(NH2)⁺ + NH2 + 2 e⁻, at 11.36 eV. It's the lowest in the other methods too.", "In ωB97M-V the lowest dissociative attachment here is e⁻ + HfCl(NH2)2 → Hf(NH2)2 + Cl⁻, at 1.57 eV. It's the lowest in the other methods too."]}, "structures": [{"species": "HfCl(NH2)2", "spin": "doublet", "⟨S²⟩_in_ωB97M-V": 0.75, "in_ωB97X-D3(BJ)": {"parts": [{"part": "Hf", "count": 1, "Hirshfeld_charge_e": 0.58, "Hirshfeld_spin": 0.94}, {"part": "Cl", "count": 1, "distances_Å": {"Hf–Cl": 2.368}, "Hirshfeld_charge_e": -0.25, "Hirshfeld_spin": 0.02}, {"part": "NH2", "count": 2, "distances_Å": {"Hf–N": 2.027}, "Hirshfeld_charge_e": -0.16, "Hirshfeld_spin": 0.02}], "angles_degrees": {"Cl–Hf–N": [122, 123], "N–Hf–N": [115]}, "zero_point_energy_eV": 1.347, "harmonic_wavenumbers_cm⁻¹": "56 95 128 168 204 360 427 489 492 508 630 632 1557 1561 3565 3566 3649 3649", "atoms_Å": "Hf 0.000 0.000 0.000; Cl -0.422 -2.050 -1.108; N 1.678 1.090 -0.322; H 1.907 1.965 0.133; H 2.431 0.862 -0.959; N -1.300 0.788 1.339; H -1.170 1.652 1.850; H -2.188 0.390 1.618"}}, {"species": "HfCl(NH2)2⁺", "spin": "singlet", "spins_relaxed": ["singlet", "triplet"], "starts_relaxed": {"by the learned potential": 52, "by DFT": 9}, "in_ωB97X-D3(BJ)": {"parts": [{"part": "Hf", "count": 1, "Hirshfeld_charge_e": 1.13}, {"part": "Cl", "count": 1, "distances_Å": {"Hf–Cl": 2.295}, "Hirshfeld_charge_e": -0.1}, {"part": "NH2", "count": 2, "distances_Å": {"Hf–N": 1.97}, "Hirshfeld_charge_e": -0.02}], "angles_degrees": {"Cl–Hf–N": [116], "N–Hf–N": [112]}, "zero_point_energy_eV": 1.405, "harmonic_wavenumbers_cm⁻¹": "77 113 165 321 373 421 487 558 662 680 705 715 1558 1563 3525 3530 3604 3606", "atoms_Å": "Hf 0.000 0.000 0.000; Cl -0.685 -1.580 -1.517; N 1.407 1.229 -0.624; H 1.573 2.174 -0.291; H 2.022 1.063 -1.417; N -1.440 0.958 0.943; H -1.386 1.894 1.334; H -2.402 0.641 1.022"}}, {"species": "HfCl(NH2)2⁻", "spin": "singlet", "spins_relaxed": ["singlet", "triplet"], "starts_relaxed": {"by the learned potential": 52, "by DFT": 14}, "in_ωB97X-D3(BJ)": {"parts": [{"part": "Hf", "count": 1, "Hirshfeld_charge_e": 0.0}, {"part": "Cl", "count": 1, "distances_Å": {"Hf–Cl": 2.432}, "Hirshfeld_charge_e": -0.38}, {"part": "NH2", "count": 1, "distances_Å": {"Hf–N": 2.059}, "Hirshfeld_charge_e": -0.3}, {"part": "NH2", "count": 1, "distances_Å": {"Hf–N": 2.055}, "Hirshfeld_charge_e": -0.33}], "angles_degrees": {"Cl–Hf–N": [119, 128], "N–Hf–N": [113]}, "zero_point_energy_eV": 1.289, "harmonic_wavenumbers_cm⁻¹": "52 55 110 138 215 299 301 308 316 444 565 574 1489 1539 3530 3563 3630 3657", "atoms_Å": "Hf 0.000 0.000 0.000; Cl -0.088 -2.266 -0.879; N 1.539 1.238 -0.582; H 1.641 2.209 -0.322; H 2.323 0.967 -1.162; N -1.316 0.925 1.280; H -1.233 0.884 2.289; H -2.173 1.390 1.009"}}], "run_times": ["ωB97X-D3(BJ) relaxations of a neutral species, with its vibrations, and its single points in four functionals and with spin–orbit coupling, and its ions at that structure, its Hartree–Fock orbitals and its dipole in small fields, in PySCF, 5 runs (1 to 8 atoms): 20 to 887 s each on 4 vCPUs (AMD EPYC).", "CCSD(T) in a quadruple-zeta basis, in PySCF, 6 runs (8 atoms): 97 to 547 s each on 16 vCPUs (AMD EPYC, Intel Xeon).", "search over the ions' shapes, conformers and spins, with the learned potential OrbMol-v2, 4 runs (3 to 8 atoms): 16 to 50 s each on 4 vCPUs (AMD EPYC).", "ωB97X-D3(BJ) relaxations of a cation, with its vibrations, and its single points in four functionals and with spin–orbit coupling, in PySCF, 5 runs (1 to 8 atoms): 14 to 625 s each on 4 vCPUs (AMD EPYC, Intel Xeon).", "ωB97X-D3(BJ) relaxations of an anion, with its vibrations, and its single points in four functionals and with spin–orbit coupling, in PySCF, 5 runs (1 to 8 atoms): 13 to 1,073 s each on 4 vCPUs (AMD EPYC, Intel Xeon).", "search over shapes, conformers and spins, with the learned potential OrbMol-v2, 2 runs (5 to 7 atoms): 18 to 32 s each on 4 vCPUs (AMD EPYC).", "CCSD(T) in a quadruple-zeta basis, in PySCF, 6 runs (5 to 7 atoms): 160 to 689 s each on 8 vCPUs (AMD EPYC, Intel Xeon).", "CCSD(T) in a quadruple-zeta basis, in PySCF, 6 runs (1 to 3 atoms): 6 to 10 s each on 4 vCPUs (AMD EPYC)."]}